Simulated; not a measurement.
{"formula": "Mg2Si2As3P", "space_group": "C2", "property": "point defect", "of": {"defect": "P vacancy"}, "method": {"name": "DD-RSH-CAM supercell at one k-point, with the atoms held where r²SCAN left them after a search in PBEsol, and corrected for its size", "program": "VASP 6.6.1, with our DFT code for the band gap and the permittivities, and pydefect 0.10.1 for the correction", "known_error": "Seven anion vacancies' levels were 0.2 eV from measured ones on average."}, "notes": ["Charges from +3 to −3 were calculated, in a supercell of 48 atoms whose images lie 10.7 Å apart. There, at one mean-value k-point, away from Γ, VASP relaxed 19 defect structures with PBEsol, and then, with r²SCAN, the best at each charge that the defect held. A relaxation stops, often at its first step in the second functional, once it is predicted to gain under 4 meV more in the first or 8 meV in the second, and that gain is counted. One that runs out of steps may have up to 50 meV left. The size correction (after Kumagai and Oba) uses a static permittivity of 10.6 to 10.9 by axis.", "The remaining notes are on the crystal's structure and ground state.", "The gap in r²SCAN is typically 20 to 30% too narrow, by our tests."], "caution": "Some of these results are doubtful; see the notes after them.", "structure": {"cell": {"a": 12.021, "b": 5.885, "c": 5.848, "beta": 118.53}, "sites": [["Mg", "4c", 0.1212, 0, 0.8647], ["Si", "4c", 0.123, 0.4879, 0.3784], ["As", "2a", 0, 0.7034, 0], ["As", "4c", 0.2501, 0.7409, 0.7149], ["P", "2b", 0, 0.2853, 0.5]], "relaxed_in": "r²SCAN", "starting_structure": "a calculated one from the Open Quantum Materials Database"}, "values": {"host_band_gap_eV": 1.96, "stable_charges": [3, 1, 0, -1], "further_charges_may_be_stable": true, "transition_levels": [{"charges": "+3/+1", "above_valence_band_eV": 0.3, "below_conduction_band_eV": 1.66}, {"charges": "+1/0", "above_valence_band_eV": 0.97, "below_conduction_band_eV": 0.99}, {"charges": "0/-1", "above_valence_band_eV": 1.23, "below_conduction_band_eV": 0.73}]}, "ground_state": {"method": "r²SCAN", "program": "our DFT code", "energy_above_hull_meV_per_atom": 2, "magnetic_order": "none"}, "notes_on_the_results": {"notes": ["VASP then ran DD-RSH-CAM on six of the defect's structures and on the perfect cell, with the atoms held. Those are the states that were stable in r²SCAN or might become so, and the hybrid hasn't tested any other charge. The valence-band top is the perfect cell's highest level, moved by r²SCAN's step from its k-point to the true top, and the gap of 2.0 eV is DD-RSH-CAM's by our DFT code. DD-RSH-CAM's share of exact exchange falls from 100% at short range to 12% at long range, which is the inverse of the crystal's electronic permittivity, and is half way between at 0.4 Å.", "As the Fermi level rises through the gap, the defect's charge goes from +3 to +1, then 0, then −1. (+3/+1) lies 0.30 eV above the valence-band top and 1.66 eV below the conduction-band bottom. It takes more than one electron at once, but there the charge +2 lies 0.08 eV higher, so near that a negative U isn't shown. (+1/0) lies 0.97 eV above the valence-band top and 0.99 eV below the conduction-band bottom. (0/−1) lies 1.23 eV above the valence-band top and 0.73 eV below the conduction-band bottom.", "Counting from the valence-band top, the study from r²SCAN's energies, in HSE06's gap of 1.8 eV, has (+3/+1) at 0.10 eV; (+1/0) at 0.86 eV; (0/−1) at 1.14 eV. That puts (+3/+1) 1.73 eV, (+1/0) 0.98 eV and (0/−1) 0.69 eV below HSE06's conduction-band bottom.", "At a charge of +3, its 2 nearest Si (at first 2.26 Å away) move about 0.6 Å outwards, and its 2 nearest Mg (at first 2.55 Å away) move about 0.4 Å outwards. At a charge of +1, its 2 nearest Si (at first 2.26 Å away) move about 0.05 Å inwards, and its 2 nearest Mg (at first 2.55 Å away) move about 0.05 Å inwards. At a charge of 0, with one unpaired electron and 62% of the atoms' spin on two Si and two As, its 2 nearest Si (at first 2.26 Å away) move about 0.1 Å inwards, and its 2 nearest Mg (at first 2.55 Å away) move about 0.3 Å inwards. At a charge of −1, its 2 nearest Si (at first 2.26 Å away) move about 0.15 Å inwards, and its 2 nearest Mg (at first 2.55 Å away) move about 0.45 Å inwards.", "That near the valence-band top, and at so high a charge, (+3/+1) may not lie in the gap at all, given the error of the correction for the cell's size."]}, "run_times": {"this_property": ["Our DFT code, r²SCAN DFPT permittivity and Born charges with their ground state (8 atoms, 75 k-points, further k-points of its own for the field's response): 29 s on 16 vCPUs (AMD EPYC).", "Our DFT code, RPA@r²SCAN dielectric matrix at one q-point with its ground state (8 atoms, 4 k-points, 758 empty bands, 150 eV screening cutoff): 17 s on 16 vCPUs (AMD EPYC).", "Our DFT code, DD-RSH-CAM single point (8 atoms, 60 k-points): 63 s on 16 vCPUs (AMD EPYC).", "Our DFT code, DD-RSH-CAM's screened stand-in single point with band energies (8 atoms, 60 k-points, bands at 4 k-points): 76 s on 16 vCPUs (AMD EPYC).", "Our DFT code, r²SCAN single point (8 atoms, 60 k-points): 12 s on 4 vCPUs (Intel Xeon Platinum 8259CL).", "Our DFT code, HSE06 single point with band energies (8 atoms, 60 k-points, bands at 4 k-points): 65 s on 16 vCPUs (AMD EPYC).", "Our DFT code, r²SCAN single point with band energies (8 atoms, 5×5×5 k-mesh, bands at 4 k-points): 11 s on 4 vCPUs (AMD EPYC).", "Our DFT code, r²SCAN DFPT Γ-point phonons, permittivity and Born charges with their ground state (8 atoms, 75 k-points, further k-points of its own for the field's response): 75 s on 4 vCPUs (Intel Xeon 6975P-C).", "pydefect, finite-size charge corrections, 27 runs: 2 to 3 s each on 4 vCPUs (AMD EPYC), summing to 72 s.", "Its runs, timed or not, include those on the perfect crystal, and the semilocal search for the defect's structures."]}}